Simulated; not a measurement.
{"formula": "ScTe5", "space_group": "Cm", "property": "orbital make-up of the electronic states", "method": {"name": "r²SCAN+rVV10, with Löwdin's projections of the states", "program": "our DFT code", "known_error": "In our tests on 61 crystals, our DFT code and VASP agreed within 0.05 eV on a centre and 1 point on a share nine times in ten, but another choice of orbitals often changes a share by 10 to 60% of itself, and typically moves a centre by 0.1 eV, or by 0.3 for an early metal's d and 0.7 for a metal's p."}, "notes": ["Our DFT code projects the states on free atoms' orbitals, made orthogonal by Löwdin's method, and our own script averages over energy, so counts and shares are approximate.", "A shell's centre is the mean energy of the middle 80% of its filled states, over all its element's atoms, and its marks are the means around their 10% and 90% points. Its count includes its share of the bonds, so a formally empty shell has one too.", "Energies are from the Fermi level, and states are counted down to −17 eV. A shell may have gaps between its marks, so its centre is a mean and needn't be a level. Weight in a distant band can pull a mark far out, and the centre too.", "Densities of states are of both spins, and are converged to about 5%, except beside narrow peaks and in dips. Those at the Fermi level are averaged over about 0.1 eV, so beside a steep edge they take in its tail.", "The rest of the states lies in shells that aren't named, such as most elements' outer s, or in no orbital, as between the atoms. Most metals' empty p shells aren't projected on, so their neighbours' counts and shares take in part of that weight.", "The d shell of Sc is wide enough to take in part of the neighbours' states, so its weight in the filled states and at the Fermi level can be too high.", "These states are calculated without spin–orbit coupling, which would split Te 5p."], "structure": {"cell": {"a": 11.163, "b": 3.827, "c": 8.645, "beta": 100.34}, "sites": [["Sc", "2a", 0, 0, 0], ["Te", "2a", 0.1186, 0, 0.7077], ["Te", "2a", 0.3823, 0, 0.7503], ["Te", "2a", 0.4609, 0, 0.26], ["Te", "2a", 0.7055, 0, 0.3718], ["Te", "2a", 0.7103, 0, 0.0461]], "relaxed_in": "r²SCAN+rVV10", "starting_structure": "a calculated one from the Alexandria database"}, "values": {"filled_shells": {"Sc 3d": {"electrons_per_atom": 1.8, "centre_eV": -2.22, "lower_mark_eV": null, "upper_mark_eV": -0.7}, "Te 5s": {"electrons_per_atom": 1.9, "centre_eV": -11.28, "lower_mark_eV": -13.3, "upper_mark_eV": -7.5}, "Te 5p": {"electrons_per_atom": 4.2, "centre_eV": -2.96, "lower_mark_eV": -5.9, "upper_mark_eV": -0.9}}, "states_at_the_fermi_level_per_eV_per_atom": 0.24, "mean_states_per_eV_per_atom_in_ranges_from_the_fermi_level": {"−1.5 to 0 eV": 0.6, "−0.3 to 0 eV": 0.27, "0 to 0.3 eV": 0.21, "0 to 1.5 eV": 0.5}, "shares_at_the_fermi_level_percent": {"Te 5p": 86, "Sc 3d": 8, "Te 5s": 3, "the rest": 3}, "states_at_the_fermi_level_per_eV_per_atom_of_its_element": {"Sc 3d": 0.12, "Te 5s": 0.008, "Te 5p": 0.24}}, "ground_state": {"method": "r²SCAN+rVV10", "program": "our DFT code", "energy_above_hull_meV_per_atom": 100, "magnetic_order": "none"}, "notes_on_the_results": {"notes": ["Part of Sc 3d lies far down, among the s bands, which pull its lower mark down to −7.4 eV, so that isn't given as a value.", "Within 1.5 eV of the Fermi level the density of states, per eV and atom and averaged over about 0.1 eV, is highest (1.17) at the lower end of that range. Within 1.5 eV of the Fermi level it is lowest (0.20) at +0.30 eV.", "The remaining notes are on the crystal's structure and ground state.", "Another structure of this formula, one from Alexandria in space group Cmcm, lies 40 meV per atom below the crystal."]}, "run_times": {"this_property": ["Our DFT code, r²SCAN+rVV10 single point with density of states (6 atoms, 400 k-points, 2,592-point k-mesh for the density of states): 67 s on 16 vCPUs (AMD EPYC)."]}}